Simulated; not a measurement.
{"material": "amorphous SiO₂/largely crystalline HfO₂ with an oxide layer of 50% B and 50% Ba, at 10.9×10¹⁴ cations/cm²", "family": "thinner and thicker dipole layers between amorphous silica and largely crystalline hafnia", "design": {"dopant": "B", "codopant": "Ba", "share": 50, "cations": 12}, "added_cations_1e14_per_cm2": {"B": 5.44, "Ba": 5.44}, "method": "Learned potentials made this structure. NEP89 quenched the two films, and PET-MAD relaxed them, and then, with every mass set to 25 u, melted the middle of the stack at 5000 K, held it at 3200 K for 4.5 ps, cooled it to 1400 K in 9 ps and then to 100 K, and relaxed it. r²SCAN at 500 eV (PAW, Γ point, dipole correction) then relaxed it for up to 12 steps, towards 0.12 eV/Å. Atoms tagged 0 stayed where the potentials put them, and those tagged 2 moved as one body. The undoped stacks' and crystalline oxides' values were calculated beforehand in the DFT code, with the same PAW files. A threshold shift is the vacuum step of a blank, which is the same stack with a layer of HfO₂, less this stack's. The blank's layer has as many cations as this one. What HSE06 adds to the blank is taken from a blank with eight. No cell was tested for whether bonds still join the silica to the hafnia.", "check_against_measurements": "At this dose the method failed its check. With La, Al and Y, mean shifts from the blank were 0.37 V off, where predicting no shift gives 0.29, though the three came out in the measured order. From the stack with no layer, which wasn't the check's zero, they were 0.20 V off. The measured values were interpolated or scaled from other doses, and the other elements and quantities are unchecked at this one. No measured shift was compared for B. No measured shift was compared for Ba.", "limits": "There is no silicon channel, gate metal or fixed charge, and the layer was put at the interface by hand. The potentials have no explicit long-range electrostatics. PET-MAD's energies favour large dipoles more than r²SCAN's do, so it probably exaggerates differences between layers. The slab's free faces can set its gap. The melt's height is fixed by an assumed volume for each oxide, which the added thickness mostly repeats.", "note": "This is one small glass. Its step scatters from glass to glass by 0.6 to 1.2 V, depending on the layer, so only the mean of many is a prediction. A state's shares are as the DFT code divides it among the atoms, and another division would give other shares.", "zero_of_the_shifts": "The blank only adds HfO₂ to HfO₂, which should shift nothing, yet its vacuum step lies 0.41 ± 0.05 V from that of the stack with no layer, for an unknown cause. So the zero of these shifts is unsure by about that much, and those from the blank were mostly more negative than the measured ones.", "threshold_shift_of_all_cells_V": {"mean": -1.171, "standard_error": 0.091, "cells": 126, "mean_from_the_stack_with_no_layer": -0.758}, "r2SCAN": {"vacuum_step_hafnia_less_silica_eV": 0.882, "slab_gap_eV": 3.375, "highest_filled_state_shares": {"O": 0.95, "Si": 0.0, "Hf": 0.04, "B": 0.01, "Ba": 0.0}, "lowest_empty_state_shares": {"O": 0.72, "Si": 0.25, "Hf": 0.0, "B": 0.01, "Ba": 0.02}, "threshold_shift_V": -2.76, "largest_force_left_eV_per_angstrom": 0.081, "dopants": {"B": {"effective_coordination_number": 2.91, "oxygen_bond_angstrom": 1.376, "share_of_its_oxygens_on_Si": 0.22, "share_of_its_oxygens_on_Hf": 0.44}, "Ba": {"effective_coordination_number": 5.12, "oxygen_bond_angstrom": 2.698, "share_of_its_oxygens_on_Si": 0.27, "share_of_its_oxygens_on_Hf": 0.5}}, "Si_O_Si_bridges": 45, "oxygens_on_one_Si": 6, "O_O_bonds": 0}, "structure_from_the_learned_potentials": {"cell_angstrom": [10.5, 10.5, 31.0], "elements": "O O O O O O Si O O O O Si O Si O O O O O O Si Si O O O Si O O Si Si O O Si O O O Si Si O O O Si O Si O Si O O O O O Si Si Si O O Si Si O Si O Si O Si O O O Si O O O Si O O O Hf O O O Hf Hf Hf O O O Hf Hf O O O O O O O O O O O Hf O O Hf O Hf O Hf O O Hf Hf O O Hf O O Hf Hf Hf O O O O O Hf Hf Hf O O O O O O Hf O O O Hf Hf O O Hf Hf O O O O O B B B O O O O O Ba B Ba Ba O Ba O B Ba O B O O Ba O O", "tags": "100011010110110101000100011010111101001101001011100110001101101100100010121122221211212212122221111112212112212121122112222121111212211211122212111111111111111111111111111", "positions_angstrom": [[9.601, 3.817, 15.23], [0.661, 9.747, 8.43], [6.392, 0.08, 6.166], [7.056, 6.276, 8.055], [9.673, 1.167, 11.976], [6.739, 4.469, 10.116], [3.548, 4.322, 8.677], [0.997, 9.951, 10.866], [1.014, 5.761, 5.807], [3.629, 9.227, 11.264], [5.25, 8.98, 13.255], [2.032, 4.522, 6.106], [4.528, 6.828, 11.868], [7.267, 9.543, 10.075], [0.21, 8.219, 6.312], [8.761, 2.16, 9.73], [8.786, 9.761, 7.155], [3.747, 5.324, 9.919], [6.623, 9.384, 8.58], [3.448, 2.837, 9.324], [7.683, 5.137, 8.986], [4.93, 8.389, 11.782], [4.848, 4.446, 7.708], [6.923, 8.059, 6.23], [3.56, 4.6, 5.454], [10.319, 6.253, 9.775], [5.163, 4.254, 12.051], [0.083, 6.417, 8.219], [0.007, 9.179, 9.851], [8.781, 2.547, 8.18], [8.894, 9.352, 9.965], [2.688, 4.89, 12.295], [2.584, 10.345, 10.755], [0.909, 1.412, 13.889], [0.452, 0.403, 6.052], [0.846, 3.056, 11.771], [10.4, 6.648, 6.609], [6.131, 1.59, 6.733], [0.8, 5.199, 10.475], [8.963, 6.317, 14.728], [1.228, 3.154, 5.657], [1.111, 4.621, 11.944], [7.602, 1.926, 7.292], [0.953, 1.858, 6.618], [0.254, 7.68, 10.361], [5.069, 4.354, 6.101], [8.77, 5.881, 9.978], [6.281, 8.546, 10.888], [7.523, 2.823, 12.019], [2.431, 1.623, 7.228], [10.278, 2.245, 7.672], [0.803, 1.553, 12.299], [8.312, 1.645, 11.174], [3.51, 1.493, 8.42], [5.62, 2.829, 5.781], [5.017, 1.381, 7.886], [7.471, 6.445, 14.014], [6.792, 4.287, 11.749], [8.871, 6.285, 6.122], [4.034, 5.341, 11.512], [2.369, 1.085, 11.805], [7.275, 6.494, 6.464], [7.449, 5.412, 12.691], [10.164, 5.168, 14.654], [2.263, 4.556, 7.718], [8.531, 4.134, 8.048], [7.216, 0.461, 10.915], [10.399, 9.663, 6.985], [6.222, 5.468, 5.709], [3.064, 0.186, 9.229], [0.157, 5.196, 13.08], [7.186, 9.444, 7.044], [9.329, 1.609, 19.988], [4.01, 10.267, 25.533], [3.941, 9.158, 21.497], [9.357, 7.886, 21.344], [9.246, 2.621, 23.532], [7.506, 7.827, 25.488], [7.512, 10.27, 25.536], [5.757, 3.868, 25.116], [5.875, 3.03, 21.405], [7.509, 1.21, 24.011], [0.532, 1.456, 21.909], [8.903, 9.616, 20.518], [4.008, 2.574, 25.483], [0.408, 0.145, 20.323], [4.012, 6.455, 24.01], [9.259, 0.091, 23.722], [2.216, 6.609, 19.905], [4.006, 5.018, 25.541], [9.465, 4.245, 19.72], [2.252, 2.614, 23.53], [0.512, 5.014, 25.546], [9.254, 7.868, 23.53], [5.761, 0.092, 23.719], [6.45, 5.723, 17.673], [5.916, 4.528, 19.705], [5.386, 6.788, 19.559], [2.218, 2.765, 21.412], [7.487, 7.131, 21.769], [0.527, 3.999, 21.789], [5.762, 9.12, 25.108], [5.755, 2.618, 23.528], [3.737, 5.266, 19.882], [7.507, 5.019, 25.545], [9.236, 3.022, 21.427], [2.622, 0.553, 15.301], [0.502, 2.572, 25.486], [9.256, 3.869, 25.12], [5.633, 7.855, 21.338], [5.761, 5.339, 23.726], [3.996, 1.451, 21.899], [7.509, 6.458, 24.016], [4.005, 6.633, 21.832], [3.364, 6.407, 15.492], [2.263, 9.116, 25.108], [0.513, 6.452, 24.013], [7.528, 0.472, 19.982], [2.007, 4.049, 19.716], [2.268, 7.864, 23.524], [7.502, 2.576, 25.488], [4.016, 7.825, 25.481], [9.26, 5.342, 23.733], [2.249, 7.996, 21.389], [4.009, 1.206, 24.008], [0.484, 5.381, 20.261], [0.514, 6.634, 21.922], [2.062, 9.31, 19.706], [2.251, 1.338, 19.946], [0.518, 7.823, 25.48], [7.452, 1.442, 21.826], [2.261, 5.336, 23.723], [9.26, 9.121, 25.113], [6.068, 9.565, 20.292], [7.536, 4.002, 21.723], [0.51, 10.263, 25.539], [4.945, 5.112, 16.263], [4.191, 0.245, 20.253], [3.978, 3.913, 21.385], [2.257, 0.088, 23.72], [0.508, 1.204, 24.013], [2.258, 3.868, 25.116], [6.223, 6.176, 14.969], [5.762, 7.867, 23.524], [0.389, 10.019, 15.222], [5.732, 1.644, 19.838], [2.269, 8.467, 17.466], [6.037, 5.684, 18.966], [2.384, 5.463, 15.42], [9.506, 0.8, 17.864], [8.123, 0.543, 17.98], [3.862, 4.844, 17.949], [9.924, 1.864, 17.137], [6.806, 10.053, 14.646], [0.992, 5.801, 15.46], [10.379, 8.099, 16.999], [6.567, 9.051, 13.834], [8.058, 3.615, 17.654], [8.802, 1.238, 14.872], [10.454, 10.396, 18.328], [1.942, 2.575, 17.462], [0.576, 9.148, 21.677], [1.343, 0.374, 14.874], [4.154, 8.912, 15.871], [7.421, 8.0, 13.504], [2.684, 9.262, 18.442], [9.854, 7.006, 19.628], [2.817, 4.161, 15.399], [4.089, 2.353, 14.045], [5.612, 3.383, 15.76], [3.801, 10.09, 18.319]]}, "structure_after_r2SCAN": {"cell_angstrom": [10.5, 10.5, 31.0], "elements": "O O O O O O Si O O O O Si O Si O O O O O O Si Si O O O Si O O Si Si O O Si O O O Si Si O O O Si O Si O Si O O O O O Si Si Si O O Si Si O Si O Si O Si O O O Si O O O Si O O O Hf O O O Hf Hf Hf O O O Hf Hf O O O O O O O O O O O Hf O O Hf O Hf O Hf O O Hf Hf O O Hf O O Hf Hf Hf O O O O O Hf Hf Hf O O O O O O Hf O O O Hf Hf O O Hf Hf O O O O O B B B O O O O O Ba B Ba Ba O Ba O B Ba O B O O Ba O O", "tags": "100011010110110101000100011010111101001101001011100110001101101100100010121122221211212212122221111112212112212121122112222121111212211211122212111111111111111111111111111", "positions_angstrom": [[9.561, 3.502, 14.672], [0.661, 9.747, 8.43], [6.392, 0.08, 6.166], [7.056, 6.276, 8.055], [9.696, 1.196, 11.921], [6.719, 4.461, 10.088], [3.548, 4.322, 8.677], [1.033, 9.864, 10.87], [1.014, 5.761, 5.807], [3.676, 9.295, 11.286], [5.228, 8.934, 13.288], [2.032, 4.522, 6.106], [4.537, 6.84, 11.814], [7.294, 9.505, 10.077], [0.21, 8.219, 6.312], [8.76, 2.16, 9.718], [8.786, 9.761, 7.155], [3.713, 5.344, 9.897], [6.623, 9.384, 8.58], [3.448, 2.837, 9.324], [7.683, 5.137, 8.986], [4.945, 8.396, 11.797], [4.848, 4.446, 7.708], [6.923, 8.059, 6.23], [3.56, 4.6, 5.454], [10.318, 6.202, 9.776], [5.079, 4.22, 11.992], [0.083, 6.417, 8.219], [0.035, 9.119, 9.856], [8.781, 2.547, 8.18], [8.915, 9.271, 9.947], [2.625, 5.047, 12.278], [2.581, 10.353, 10.756], [0.919, 1.1, 13.871], [0.452, 0.403, 6.052], [0.864, 3.122, 12.104], [10.4, 6.648, 6.609], [6.131, 1.59, 6.733], [0.724, 5.063, 10.443], [8.799, 6.046, 14.825], [1.228, 3.154, 5.657], [1.063, 4.697, 11.991], [7.602, 1.926, 7.292], [0.953, 1.858, 6.618], [0.298, 7.616, 10.359], [5.069, 4.354, 6.101], [8.754, 5.899, 9.966], [6.304, 8.538, 10.908], [7.444, 2.78, 11.96], [2.431, 1.623, 7.228], [10.278, 2.245, 7.672], [0.795, 1.561, 12.365], [8.313, 1.646, 11.164], [3.51, 1.493, 8.42], [5.62, 2.829, 5.781], [5.017, 1.381, 7.886], [7.336, 6.264, 14.084], [6.711, 4.242, 11.723], [8.871, 6.285, 6.122], [3.994, 5.364, 11.5], [2.314, 1.154, 11.704], [7.275, 6.494, 6.464], [7.36, 5.344, 12.68], [10.047, 4.983, 14.528], [2.263, 4.556, 7.718], [8.531, 4.134, 8.048], [7.263, 0.425, 10.897], [10.399, 9.663, 6.985], [6.222, 5.468, 5.709], [3.064, 0.186, 9.229], [0.086, 5.43, 13.012], [7.186, 9.444, 7.044], [9.146, 1.298, 19.994], [3.828, 9.94, 25.521], [3.726, 8.845, 21.427], [9.175, 7.566, 21.329], [9.064, 2.294, 23.519], [7.324, 7.5, 25.475], [7.33, 9.943, 25.523], [5.575, 3.541, 25.103], [5.696, 2.702, 21.419], [7.326, 0.883, 23.998], [0.357, 1.138, 21.884], [8.762, 9.27, 20.406], [3.825, 2.247, 25.47], [0.229, -0.178, 20.313], [3.83, 6.128, 23.997], [9.077, -0.236, 23.709], [2.038, 6.277, 19.891], [3.824, 4.691, 25.529], [9.284, 3.918, 19.722], [2.07, 2.287, 23.518], [0.33, 4.687, 25.533], [9.072, 7.541, 23.518], [5.579, -0.236, 23.706], [6.251, 5.44, 17.659], [5.738, 4.267, 19.71], [5.188, 6.522, 19.532], [2.043, 2.438, 21.408], [7.298, 6.832, 21.74], [0.363, 3.689, 21.784], [5.579, 8.793, 25.095], [5.573, 2.291, 23.515], [3.555, 4.946, 19.884], [7.325, 4.692, 25.533], [9.074, 2.705, 21.433], [2.586, 0.181, 15.281], [0.32, 2.245, 25.474], [9.074, 3.542, 25.108], [5.441, 7.546, 21.336], [5.578, 5.012, 23.713], [3.855, 1.136, 21.879], [7.327, 6.131, 24.003], [3.823, 6.318, 21.809], [3.189, 6.095, 15.503], [2.081, 8.79, 25.096], [0.331, 6.125, 24.0], [7.377, 0.144, 19.98], [1.837, 3.708, 19.702], [2.086, 7.536, 23.511], [7.319, 2.249, 25.476], [3.834, 7.498, 25.469], [9.078, 5.015, 23.721], [2.042, 7.674, 21.371], [3.827, 0.878, 23.996], [0.304, 5.049, 20.243], [0.322, 6.314, 21.898], [1.751, 8.927, 19.644], [2.109, 0.993, 19.957], [0.335, 7.496, 25.467], [7.263, 1.097, 21.811], [2.078, 5.009, 23.71], [9.078, 8.794, 25.101], [5.905, 9.266, 20.308], [7.355, 3.665, 21.704], [0.328, 9.936, 25.526], [4.774, 4.824, 16.26], [4.067, -0.053, 20.246], [3.804, 3.59, 21.377], [2.075, -0.239, 23.707], [0.326, 0.877, 24.0], [2.076, 3.541, 25.103], [6.041, 5.955, 14.956], [5.58, 7.54, 23.511], [0.288, 9.784, 15.247], [5.594, 1.362, 19.778], [2.086, 8.164, 17.407], [5.835, 5.42, 18.957], [2.224, 5.131, 15.424], [9.344, 0.631, 17.853], [7.98, 0.291, 17.97], [3.715, 4.509, 17.942], [9.686, 1.742, 17.137], [6.737, 9.894, 14.795], [0.832, 5.448, 15.484], [10.162, 7.867, 17.071], [6.509, 8.92, 13.952], [7.624, 3.191, 17.879], [8.783, 1.046, 14.85], [10.348, 10.266, 18.263], [1.781, 2.18, 17.5], [0.38, 8.84, 21.69], [1.297, 0.052, 14.868], [4.064, 8.568, 15.96], [7.326, 7.84, 13.643], [2.448, 8.93, 18.429], [9.681, 6.686, 19.618], [2.676, 3.834, 15.361], [4.027, 2.016, 14.103], [5.491, 3.105, 15.781], [3.574, 9.756, 18.357]]}, "run_times": ["melt and quench of 2 cells with the learned potential PET-MAD, 64 runs (171 atoms): 2,115 to 7,243 s each on 4 vCPUs (AMD EPYC, Intel Xeon).", "r²SCAN relaxation, 126 runs (171 atoms): 145 to 894 s each on 16 vCPUs (AMD EPYC, Intel Xeon).", "HSE06 single point, 4 runs (171 atoms): 556 to 896 s each on 16 vCPUs (AMD EPYC, Intel Xeon)."]}